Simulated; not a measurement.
{"formula": "CoSi2", "space_group": "Cmce", "property": "electric field gradients and quadrupole couplings", "method": {"name": "r²SCAN", "program": "dft", "known_error": "In our tests on 74 crystals, 83 quadrupole couplings of various elements lay typically 10% from the measured ones, and within 25% four times in five, though small ones can be far off."}, "notes": ["The gradients are for atoms at rest. Vzz is the tensor's principal value of largest size. A coupling is the size of eQVzz/h, for the isotope's tabulated quadrupole moment Q (Stone, IAEA, INDC(NDS)-0833, 2021). A site's number counts its element's sites in the structure's order.", "The remaining notes are on the crystal's structure and ground state.", "r²SCAN puts the magnetic metals Cr, Fe and Co too low in energy beside many of their compounds, so one that has been made can seem unstable, most of all where that element is among its competing phases."], "caution": "Some of these results are doubtful; see the notes after them.", "values": {"sites": {"Co": {"Vzz_1e21_V_per_m2": -1.28, "asymmetry": 0.35, "Vzz_axis": "along a (towards a neighbouring Co)", "isotope": "59Co", "quadrupole_coupling_size_MHz": 13.0, "highest_NQR_line_MHz": 2.74}, "Si1": {"Vzz_1e21_V_per_m2": -0.89, "asymmetry": 0.01}, "Si2": {"Vzz_1e21_V_per_m2": -2.73, "asymmetry": 0.83}}}, "structure": {"cell": {"a": 10.325, "b": 5.329, "c": 5.329}, "sites": [["Co", "8d", 0.1187, 0, 0], ["Si", "8e", 0.25, 0.2459, 0.25], ["Si", "8f", 0, 0.1594, 0.3405]], "relaxed_in": "r²SCAN", "starting_structure": "a calculated one from the Alexandria database"}, "ground_state": {"method": "r²SCAN", "program": "dft", "energy_above_hull_meV_per_atom": 61, "magnetic_order": "none"}, "notes_on_the_results": {"notes": ["At Co, a coarser mesh of k-points changes the gradient by 6%.", "By Löwdin's projections, Co's d orbitals hold 8.09 electrons, and dxy + dx²−y² − (dxz + dyz)/2 − dz² is +0.03, with z along the axis of Vzz. These counts move charge from anions to cations, so they compare only between sites with like neighbours, and to about 0.03 electron. A positive imbalance makes Vzz more positive, but uneven p orbitals, which aren't counted, often outweigh it.", "At Si1 and Si2, a coarser mesh of k-points may change the gradient by up to a quarter, or by 0.04 × 10²¹ V/m² where it is small.", "Where the asymmetry is near 1, Vzz's sign and axis say little.", "The remaining notes are on the crystal's structure and ground state.", "The crystal lies 61 meV per atom above another structure of this formula, a measured one (COD 1008148) in space group Fm-3m."]}, "run_times": {"this_property": ["r²SCAN single point with electric field gradients, 2 runs (12 atoms): 6 s (640 k-points) and 10 s (1,400 k-points) on 16 vCPUs (AMD EPYC).", "r²SCAN single point (12 atoms, 640 k-points): 7 s on 16 vCPUs (AMD EPYC).", "Together these used 6.1 vCPU-minutes."]}}